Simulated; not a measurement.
{"formula": "CaSnGe2O6", "space_group": "C2/c", "property": "effective masses", "method": {"name": "r²SCAN without spin–orbit coupling or phonons, as the bare bands' conductivity masses, averaged over each edge's carriers at 300 K", "program": "The DFT code and BoltzTraP2 26.3.1", "known_error": "In our tests against HSE06 with spin–orbit coupling, r²SCAN's mean masses were 8% off for the electrons of 12 semiconductors and 13% off for the holes of nine, which were mostly too light."}, "notes": ["A carrier's mass is the harmonic mean over directions.", "The distance to the next band is the least at one k-point, among the states within 0.1 eV of the edge.", "Coordinates of k are in the reciprocal axes of the conventional cell.", "The remaining notes are on the crystal's structure and ground state.", "The gap in r²SCAN is typically 20 to 30% too narrow, by our tests."], "structure": {"cell": {"a": 10.773, "b": 9.834, "c": 5.552, "beta": 103.75}, "sites": [["Ca", "4e", 0, 0.167, 0.25], ["Sn", "4e", 0, 0.6148, 0.25], ["Ge", "8f", 0.2143, 0.1056, 0.77], ["O", "8f", 0.1051, 0.2292, 0.6371], ["O", "8f", 0.134, 0.3319, 0.1375], ["O", "8f", 0.1627, -0.0155, 0.5122]], "relaxed_in": "r²SCAN", "starting_structure": "a calculated one from the Alexandria database"}, "values": {"electron_mass_mₑ": 1.1, "electron_masses_by_direction_mₑ": {"at 4° from c": 0.59, "along b": 1.9, "at 4° from the normal to the bc plane": 2.0}, "electron_density_of_states_mass_mₑ": 1.9, "effective_density_of_conduction_states_at_300_K_per_cm3": 6.6e+19, "conduction_bottom_at": "near k = (0.57, 0, 0.01)", "distance_to_the_next_conduction_band_eV": 0.55, "hole_mass_mₑ": 1.3, "hole_masses_by_direction_mₑ": {"at 4° from c": 1.1, "along b": 1.1, "at 4° from the normal to the bc plane": 2.3}, "hole_density_of_states_mass_mₑ": 1.3, "effective_density_of_valence_states_at_300_K_per_cm3": 3.8e+19, "valence_top_at": "Γ", "distance_to_the_next_valence_band_eV": 1.09}, "ground_state": {"method": "r²SCAN", "program": "dft", "energy_above_hull_meV_per_atom": 105, "magnetic_order": "none"}, "run_times": {"this_property": ["r²SCAN single point with band energies, 5 runs (20 atoms, 36 k-points): from 11 s (bands at 60 k-points) to 21 s (bands at 320 k-points) on 16 vCPUs (AMD EPYC), summing to 86 s.", "BoltzTraP2, band interpolation and Boltzmann transport (20 atoms, 3 bands, 505 irreducible k-points): 4 s on 4 vCPUs (Intel Xeon).", "Together these used 23 vCPU-minutes."]}}